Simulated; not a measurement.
{"formula": "MgCd4Te5", "space_group": "R3m", "property": "quasiparticle band gap", "method": {"name": "G₀W₀ from r²SCAN, without phonons or spin–orbit coupling, but for the values that name the coupling", "program": "dft", "known_error": "In our tests on 16 semiconductors with heavy atoms, none an oxide, G₀W₀ from r²SCAN missed the measured band gap by 0.2 eV on average without spin–orbit coupling, and by 0.13 with it."}, "notes": ["For the gap with spin–orbit coupling, each band edge is moved as the coupling moves it in r²SCAN.", "The DFT code gives the quasiparticle levels, and our own scripts extrapolate them in plane waves and k-points and interpolate them onto a denser mesh of k-points."], "values": {"band_gap_eV": 2.03, "gap_type": "direct", "valence_top_at": "Γ", "conduction_bottom_at": "Γ", "least_direct_gap_eV": 2.03, "numerical_error_eV": 0.06, "quasiparticle_weight_at_valence_top": 0.78, "quasiparticle_weight_at_conduction_bottom": 0.8, "gap_between_the_same_states_in_r²SCAN_eV": 1.44, "gap_between_the_same_states_with_bare_exchange_eV": 6.7, "band_gap_with_spin_orbit_eV": 1.78, "least_direct_gap_with_spin_orbit_eV": 1.78}, "structure": {"cell": {"a": 4.601, "c": 56.287}, "sites": [["Mg", "3a", 0, 0, 0], ["Cd", "3a", 0, 0, 0.1998], ["Cd", "3a", 0, 0, 0.3991], ["Cd", "3a", 0, 0, 0.6001], ["Cd", "3a", 0, 0, 0.7995], ["Te", "3a", 0, 0, 0.1496], ["Te", "3a", 0, 0, 0.3488], ["Te", "3a", 0, 0, 0.5499], ["Te", "3a", 0, 0, 0.7493], ["Te", "3a", 0, 0, 0.9504]], "relaxed_in": "r²SCAN+rVV10", "starting_structure": "a calculated one from the Alexandria database"}, "ground_state": {"method": "r²SCAN+rVV10", "program": "dft", "energy_above_hull_meV_per_atom": 1, "band_gap_eV": 1.4, "band_gap_with_spin_orbit_eV": 1.14, "magnetic_order": "none"}, "notes_on_the_results": {"notes": ["G₀W₀ starts from r²SCAN without rVV10, whose gap on this structure is 1.44 eV.", "On 50 k-points, with the screening and the empty bands cut off at 100 eV, G₀W₀'s gap is an unconverged 1.95 eV. Extrapolating the mesh, from 25 and 50 points, changes that by +0.02 eV. Extrapolating the basis, by runs with harder PAW files and cutoffs of up to 260 eV on a coarser mesh, and by a remainder that is fitted to higher cutoffs in small cells, changes it by +0.06 eV. The numerical error is about ±0.06 eV, mostly from the basis."]}, "run_times": {"this_property": ["G₀W₀@r²SCAN quasiparticle energies with their ground state, 3 runs (10 atoms): from 25 s (4 k-points, 1,741 bands, 165 eV screening cutoff) to 1.8 min (4 k-points, 3,360 bands, 260 eV screening cutoff) on 16 vCPUs (AMD EPYC), summing to 2.9 min.", "G₀W₀@r²SCAN quasiparticle energies with their ground state (10 atoms, 50 k-points, 866 bands, 100 eV screening cutoff): 65 s on 60 vCPUs (Intel Xeon).", "G₀W₀@r²SCAN quasiparticle energies with their ground state, 2 runs (10 atoms, 4 k-points): 24 s (866 bands, 100 eV screening cutoff) and 39 s (925 bands, 105 eV screening cutoff) on 4 vCPUs (AMD EPYC).", "r²SCAN+rVV10 single point with band energies (10 atoms, 25 k-points, bands at 8 k-points): 15 s on 4 vCPUs (AMD EPYC).", "r²SCAN single point, 2 runs (10 atoms): 10 s (25 k-points) and 19 s (128 k-points) on 4 vCPUs (AMD EPYC).", "r²SCAN single point with band energies, 2 runs (10 atoms, 25 k-points): 15 s (bands at 7 k-points) and 26 s (bands at 35 k-points) on 4 vCPUs (AMD EPYC).", "r²SCAN+SOC single point with band energies (10 atoms, 25 k-points, with a search for the band edges over many further k-points): 23 s on 16 vCPUs (AMD EPYC).", "Together these used 2.1 vCPU-hours."]}}